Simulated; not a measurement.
{"formula": "La2Rh4CuSb3", "space_group": "P-4m2", "property": "Bader charges", "method": {"name": "r²SCAN, with Bader's analysis of the density", "program": "our DFT code", "known_error": "In our tests on over 100 crystals, our DFT code's and VASP's mean charges of an element differed by 0.01 e in the median, and by about 0.3 e at most, in perchlorates, where our DFT code's match a calculation with all the electrons."}, "notes": ["Sites are numbered by element in the order of the structure's list, and are given only where an element's atoms differ by 0.05 e or more.", "A Bader charge is not an oxidation state: in a salt it's usually smaller, and in an alloy it also counts how the atoms share the space.", "Our own script averages the atoms' charges, and gives any maximum of the density on a bond between two like atoms of a non-metal or metalloid to those atoms.", "Electrons between the atoms, as in an electride, count as an atom's unless the density has a maximum there.", "The values leave out spin–orbit coupling."], "values": {"mean_charges_e": {"La": 1.6, "Rh": -0.79, "Cu": -0.01, "Sb": 0.0}, "charges_of_unlike_sites_e": {"Rh1": -0.61, "Rh2": -0.62, "Rh3": -0.97, "Sb1": -0.04, "Sb2": 0.01}, "mean_basin_volumes_Å3": {"La": 21.8, "Rh": 20.8, "Cu": 14.4, "Sb": 21.9}}, "structure": {"cell": {"a": 4.389, "c": 10.738}, "sites": [["La", "2g", 0, 0.5, 0.2629], ["Rh", "1a", 0, 0, 0], ["Rh", "1b", 0.5, 0.5, 0], ["Rh", "2g", 0, 0.5, 0.6263], ["Cu", "1c", 0.5, 0.5, 0.5], ["Sb", "1d", 0, 0, 0.5], ["Sb", "2g", 0, 0.5, 0.8643]], "relaxed_in": "r²SCAN", "starting_structure": "a calculated one from the Alexandria database"}, "ground_state": {"method": "r²SCAN", "program": "our DFT code", "energy_above_hull_meV_per_atom": 0, "magnetic_order": "none"}, "run_times": {"this_property": ["Our DFT code, r²SCAN single point with Bader charges (10 atoms, 432 k-points): 58 s on 4 vCPUs (AMD EPYC)."]}}